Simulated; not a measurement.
{"formula": "YTi2Co3", "space_group": "P4/mmm", "property": "magnetic ground state among collinear orders", "method": {"name": "r²SCAN", "program": "dft", "known_error": "On metals of V to Ni other than oxides and halides in our tests, it told rightly whether a magnet has a net moment or is an antiferromagnet in 82 of 96, made strong magnets' net moments 14% too large on average, and gave moments to 13 of 22 that have no magnetic order. Its competing phases and elements may have used any of our builds. Put on one zero, their energies agreed within 0.13 meV per atom in nine of ten, but about one magnetic run in fifty ended in another state."}, "notes": ["The moments are spins alone, and a site's is that within a sphere whose radius is about 0.4 of its atom's shortest bond.", "A label such as Co1 counts that element's sites, in the structure's order.", "The polarisation is averaged over about 0.1 eV.", "Moments that are too large can reverse the polarisation's sign, as they do in iron.", "r²SCAN puts the magnetic metals Cr, Fe and Co too low in energy beside many of their compounds, so one that has been made can seem unstable, most of all where that element is among its competing phases.", "In our tests r²SCAN made most magnetic metals' net moments too large, a few by over half. A weak moment can be several times too large, and even a large one may not be real."], "caution": "Some of these results are doubtful; see the notes after them.", "structure": {"cell": {"a": 3.079, "c": 9.555}, "sites": [["Y", "1a", 0, 0, 0], ["Ti", "2g", 0, 0, 0.3435], ["Co", "1d", 0.5, 0.5, 0.5], ["Co", "2h", 0.5, 0.5, 0.2073]], "relaxed_in": "r²SCAN", "starting_structure": "a calculated one from the Alexandria database"}, "values": {"magnetic_order": "ferromagnetic", "kind_of_order_is_decided_in_this_method": true, "net_moment_μB_per_formula_unit": 2.19, "magnetisation_T": 0.28, "site_moments_μB": {"Y": -0.14, "Ti": -0.41, "Co1": 1.34, "Co2": 1.33}, "spin_polarisation_at_fermi_level_percent": 52, "list_of_orders": [{"order": "parallel spins", "energy_meV_per_magnetic_atom": 0}, {"order": "spins opposed in all of the Co1–Co2 pairs at 2.80 Å, none of the Co1–Co1 pairs at 3.08 Å and none of the Co2–Co2 pairs at 3.96 Å", "energy_meV_per_magnetic_atom": 16.3}, {"order": "spins opposed in none of the Co1–Co2 pairs at 2.80 Å, none of the Co1–Co1 pairs at 3.08 Å and all of the Co2–Co2 pairs at 3.96 Å", "energy_meV_per_magnetic_atom": 40}]}, "ground_state": {"method": "r²SCAN", "program": "dft", "energy_above_hull_meV_per_atom": 40}, "notes_on_the_results": {"notes": ["By their coarse meshes of k-points, the list's energies can be several meV off.", "The opposed moments on Ti are too small to count in the order's name, and over 0.5 μB they would make it ferrimagnetic.", "This is the lowest state found from 16 collinear starts. The list's distances and energies, per Co, are from rougher runs with fewer k-points, on the structure relaxed from parallel spins. With the two compared states relaxed and with the full k-points, the best other state lies 12.6 meV per Co higher. The list leaves out further states, from +64 up."]}}